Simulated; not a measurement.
{"formula": "Ca2Pt2Ag", "space_group": "C2/c", "property": "orbital make-up of the electronic states", "method": {"name": "r²SCAN, with Löwdin's projections of the states", "program": "our DFT code", "known_error": "In our tests on 61 crystals, our DFT code and VASP agreed within 0.05 eV on a centre and 1 point on a share nine times in ten, but another choice of orbitals often changes a share by 10 to 60% of itself, and typically moves a centre by 0.1 eV, or by 0.3 for an early metal's d and 0.7 for a metal's p."}, "notes": ["Our DFT code projects the states on free atoms' orbitals, made orthogonal by Löwdin's method, and our own script averages over energy, so counts and shares are approximate.", "A shell's centre is the mean energy of the middle 80% of its filled states, over all its element's atoms, and its marks are the means around their 10% and 90% points. Its count includes its share of the bonds, so a formally empty shell has one too.", "Energies are from the Fermi level, and states are counted down to −12 eV. A shell may have gaps between its marks, so its centre is a mean and needn't be a level. Weight in a distant band can pull a mark far out, and the centre too.", "Densities of states are of both spins, and are converged to about 5%, except beside narrow peaks and in dips. Those at the Fermi level are averaged over about 0.1 eV, so beside a steep edge they take in its tail.", "The empty d shell of Ca is projected on for the shares, and not for the counts.", "The d shell of Ca is wide enough to take in part of the neighbours' states, so its weight at the Fermi level can be too high.", "These states are calculated without spin–orbit coupling, which would split Pt 5d."], "caution": "Some of these results are doubtful; see the notes after them.", "structure": {"cell": {"a": 9.836, "b": 5.504, "c": 8.263, "beta": 106.1}, "sites": [["Ca", "8f", 0.1507, 0.1472, 0.1514], ["Pt", "8f", 0.1329, 0.3618, 0.5044], ["Ag", "4e", 0, 0.6748, 0.25]], "relaxed_in": "r²SCAN", "starting_structure": "a calculated one from the Open Quantum Materials Database"}, "values": {"filled_shells": {"Pt 5d": {"electrons_per_atom": 9.4, "centre_eV": -2.81, "lower_mark_eV": -4.5, "upper_mark_eV": -1.4}, "Ag 4d": {"electrons_per_atom": 9.9, "centre_eV": -4.89, "lower_mark_eV": -5.5, "upper_mark_eV": -2.9}}, "states_at_the_fermi_level_per_eV_per_atom": 0.29, "mean_states_per_eV_per_atom_in_ranges_from_the_fermi_level": {"−1.5 to 0 eV": 0.47, "−0.3 to 0 eV": 0.32, "0 to 0.3 eV": 0.31, "0 to 1.5 eV": 0.41}, "shares_at_the_fermi_level_percent": {"Ca 3d": 26, "Pt 5d": 21, "Ag 4d": 3, "the rest": 50}, "states_at_the_fermi_level_per_eV_per_atom_of_its_element": {"Ca 3d": 0.19, "Pt 5d": 0.15, "Ag 4d": 0.044}}, "ground_state": {"method": "r²SCAN", "program": "our DFT code", "energy_above_hull_meV_per_atom": 30, "magnetic_order": "none"}, "notes_on_the_results": {"notes": ["Within 1.5 eV of the Fermi level the density of states, per eV and atom and averaged over about 0.1 eV, is highest (0.90) at −1.40 eV. Within 1.5 eV of the Fermi level it is lowest (0.29) at the Fermi level.", "The rest of the states lies in shells that aren't named, such as most elements' outer s, or in no orbital, as between the atoms. At the Fermi level it is so large that the named shells are a poor description. Most metals' empty p shells aren't projected on, so their neighbours' counts and shares take in part of that weight.", "The remaining notes are on the crystal's structure and ground state.", "The crystal lies 30 meV per atom above another structure of this formula, one built by analogy with a form of Ca₂Pd₂Ag, in space group Immm."]}, "run_times": {"this_property": ["Our DFT code, r²SCAN single point with density of states, 2 runs (10 atoms, 320 k-points, 1,764-point k-mesh for the density of states): 43 to 47 s each on 16 vCPUs (AMD EPYC).", "Of these, the runs added for the analysis of the shells (methods run: r²SCAN) used 11 vCPU-minutes.", "Of these, the runs added for the analysis of the Fermi level (methods run: r²SCAN) used 13 vCPU-minutes.", "A calculation may also rest on runs that weren't added for it."]}}